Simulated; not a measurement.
{"formula": "BaMnO3", "space_group": "P6_3/mmc", "property": "relaxed structure and ground state", "method": {"name": "r²SCAN+rVV10", "program": "dft", "in_general": "The crystal is relaxed with density functional theory in a plane-wave PAW code, using r²SCAN+rVV10, with spin. That is r²SCAN, a meta-GGA functional, with the nonlocal rVV10 term for dispersion forces. DFT starts from a learned potential's guess (PET-MAD or PET-OMat) where that lies near the starting structure, and from the starting structure too where the guess goes far. A few collinear magnetic orders are tried wherever a moment survives, and the relaxation keeps the starting symmetry unless such an order lowers it. All this is at 0 K, for perfectly ordered crystals, without zero-point energy, spin–orbit coupling or a Hubbard U."}, "structure": {"cell": {"a": 5.677, "c": 4.784}, "sites": [["Ba", "2c", "1/3", "2/3", 0.25], ["Mn", "2a", 0, 0, 0], ["O", "6h", 0.8507, 0.7014, 0.25]], "relaxed_in": "r²SCAN+rVV10", "starting_structure": "a calculated one from the Materials Project", "before_relaxation": {"space_group": "P6_3mc", "cell": {"a": 5.721, "c": 4.882}, "sites": [["Ba", "2b", "1/3", "2/3", 0], ["Mn", "2a", 0, 0, 0.2344], ["O", "6c", 0.1477, 0.8523, 0.4842]]}}, "values": {"volume_Å3_per_atom": 13.35, "density_g_per_cm3": 5.98, "formation_energy_eV_per_atom": -2.692, "cohesive_energy_eV_per_atom": 5.54, "band_gap_eV": 2.68, "least_direct_gap_eV": 2.76, "magnetic_order": "antiferromagnetic", "net_spin_moment_μB_per_formula_unit": 0.0, "largest_atomic_spin_moment_μB": 2.37}, "measured": ["Measured at an unlisted temperature: a = 5.699 Å and c = 4.815 Å (Cussen and Battle, Chemistry of Materials 12, 831, 2000; COD 4002228). The relaxed volume is 1.4% smaller. In the measured cell, the relaxed fractional coordinates put every atom within 0.01 Å of its measured place."], "notes_on_the_results": {"notes": ["Relaxed BaMnO₃: space group P6_3/mmc, 10 atoms in the primitive cell, 13.35 Å³ per atom, 5.98 g/cm³", "The crystal began in space group P6_3mc with 10 atoms in the primitive cell, and ended within 0.03 Å of this higher symmetry.", "Neighbours: Ba has 12 O (6 at 2.84 and 6 at 3.00 Å) [BaO₁₂ anticuboctahedron]. Mn has 6 O at 1.89 Å and 2 Mn at 2.39 Å [MnO₆ octahedron, angles 84 to 96°]. O has 2 Mn at 1.89 Å (78° apart) and 4 Ba (2 at 2.84 and 2 at 3.00 Å). The shortest Ba–Mn distance is 3.49 Å.", "DFT ends in this structure both from the starting structure and from a learned potential's guess.", "Formation energy: −2.692 eV per atom, from bcc Ba (space group Im-3m), antiferromagnetic δ-Mn (space group Im-3m, lower in r²SCAN+rVV10 than its usual form) and O₂ molecules.", "Magnetism: antiferromagnetic, with no net moment. Spins are opposed in all of the Mn–Mn pairs at 2.39 Å. The spins form alternating (102) layers, 2.2 Å apart. The moments within atomic spheres, whose radii are about 0.4 of each atom's shortest bond and so grow with it, are Mn ±2.37 μB.", "This is the lowest state found from seven collinear starts. On the structure relaxed from parallel spins, rougher runs with fewer k-points give the states these energies in meV per Mn, by the share of Mn–Mn pairs that are opposed: this order (all at 2.43 Å and 2/3 at 5.67 Å), −157; all at 2.43 Å and none at 5.67 Å, −155; half at 2.43 Å and 2/3 at 5.67 Å, −81; half at 2.43 Å and none at 5.67 Å, −79; parallel, 0. With each relaxed and with the full k-points, this state lies 168 meV per Mn below parallel spins. The list leaves out further states, from −2.2 up.", "Band gap (r²SCAN+rVV10): 2.68 eV, indirect. The least direct gap is 2.76 eV. That is in the zone of the magnetic cell, which is twice as large as the crystal's primitive cell and folds its bands."]}, "run_times": {"this_calculation": ["The learned potential PET-OMat, first guess at the structure, which DFT may not use (10 atoms): 10 s on 4 vCPUs (Intel Xeon).", "r²SCAN+rVV10 single point, 8 runs: from 5 s (10 atoms, 4×4×4 k-mesh, light settings) to 12 s (20 atoms, 32 k-points, spin-polarised, light settings) on 4 vCPUs, summing to 70 s.", "r²SCAN+rVV10 single point (20 atoms, 32 k-points, spin-polarised, light settings): 12 s on 16 vCPUs (Intel Xeon).", "r²SCAN+rVV10 relaxation, 3 runs (10 atoms, spin-polarised): from 12 s (4×4×4 k-mesh, 4 steps) to 15 s (80 k-points, 5 steps) on 4 vCPUs (AMD EPYC), summing to 42 s.", "r²SCAN+rVV10 relaxation, 4 runs (spin-polarised): from 8 s (10 atoms, 392 k-points, 2 steps) to 12 s (20 atoms, 144 k-points, 2 steps) on 16 vCPUs (AMD EPYC), summing to 42 s.", "r²SCAN+rVV10 single point with band energies, 2 runs (20 atoms, 144 k-points, spin-polarised): 25 s (bands at 8 k-points) and 42 s (bands at 72 k-points) on 16 vCPUs.", "Together these used 40 vCPU-minutes."]}}